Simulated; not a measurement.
{"formula": "Na5CoO2S", "space_group": "P4/mmm", "property": "dielectric response", "method": {"name": "r²SCAN finite displacements for the vibrations and the Born charges, by forces and Berry phases, and HSE06 perturbation theory for the electronic permittivity, at 0 K, in its magnetic order", "program": "dft", "known_error": "In our tests of this method on magnetic insulators in which HSE06 gave a value, most of them with a U, the electronic permittivity was typically 5% from the measured one (12 crystals, whose mean errors reached 10%), and the static one typically 7% (15, many measured at room temperature, whose mean errors reached 21%)."}, "notes": ["Perturbation theory here doesn't take r²SCAN with spin, so the electronic permittivity is HSE06's, on the same structure.", "The indices and the reflectance, at normal incidence, hold well below the gap and above the vibrations, and the polarisability is by Clausius and Mossotti's relation. A single permittivity is a mean over directions, and the single index and the reflectance follow from the mean electronic permittivity. The principal indices are listed lowest first, and the birefringence is their spread.", "Tensors have x along a and y in the plane of a and b, and a Born tensor is that of the atom at its site's listed position, with a row for each direction of the field. An element's sites are numbered in the structure's order.", "The listed frequencies are harmonic, at Γ and transverse, with each degenerate set given once. Stability away from Γ wasn't calculated.", "The remaining notes are on the crystal's structure and ground state.", "r²SCAN can choose the wrong magnetic order, or give one to a crystal that really has none.", "r²SCAN puts the magnetic metals Cr, Fe and Co too low in energy beside many of their compounds, so this crystal's energy above the hull may be too high."], "caution": "Some of these results are doubtful; see the notes after them.", "values": {"static_permittivity": 9.62, "electronic_permittivity": 3.35, "ionic_permittivity": 6.27, "refractive_index": 1.83, "principal_refractive_indices": [1.746, 1.872, 1.872], "birefringence": 0.126, "reflectance_below_the_gap": 0.086, "electronic_polarisability_Å3_per_formula_unit": 17.4, "static_permittivity_tensor": [[10.9, 0, 0], [0, 10.9, 0], [0, 0, 7.11]], "electronic_permittivity_tensor": [[3.5, 0, 0], [0, 3.5, 0], [0, 0, 3.05]], "born_charges_e": [{"site": "Na1", "mean": 1.14, "tensor": [[1.18, 0, 0], [0, 1.18, 0], [0, 0, 1.07]]}, {"site": "Na2", "mean": 1.01, "tensor": [[0.91, 0, 0], [0, 1.12, 0], [0, 0, 1.0]]}, {"site": "Co", "mean": -0.55, "tensor": [[-1.91, 0, 0], [0, -1.91, 0], [0, 0, 2.16]]}, {"site": "O", "mean": -1.34, "tensor": [[-0.67, 0, 0], [0, -0.67, 0], [0, 0, -2.69]]}, {"site": "S", "mean": -1.95, "tensor": [[-1.99, 0, 0], [0, -1.99, 0], [0, 0, -1.85]]}], "infrared_active_frequencies_cm-1": [88, 134, 142, 176, 180, 230, 310, 367, 757], "permittivity_that_each_adds": [1.49, 3.03, 0.17, 1.1, 0.03, 0.06, 0.07, 0.17, 0.16], "other_optical_frequencies_cm-1": [85, 113, 136, 187, 195, 352, 730], "highest_polar_longitudinal_frequency_cm-1": 816}, "structure": {"cell": {"a": 4.558, "c": 7.973}, "sites": [["Na", "1a", 0, 0, 0], ["Na", "4i", 0, 0.5, 0.2479], ["Co", "1b", 0, 0, 0.5], ["O", "2g", 0, 0, 0.2815], ["S", "1c", 0.5, 0.5, 0]], "relaxed_in": "r²SCAN", "starting_structure": "a measured one from the Crystallography Open Database"}, "ground_state": {"method": "r²SCAN", "program": "dft", "energy_above_hull_meV_per_atom": 6, "magnetic_order": "antiferromagnetic"}, "notes_on_the_results": {"notes": ["Of the 6.27 that the ions add to the mean permittivity, 3.03 comes from the vibration at 134 cm⁻¹ (kinetic energy 57% Na and 35% S), 1.49 from that at 88 cm⁻¹ (83% Na and 16% S) and 1.10 from that at 176 cm⁻¹ (60% Na, 19% S and 14% Co). The polar vibrations' mean frequency, weighted by what each adds and taken over inverse squares, is 124 cm⁻¹.", "The lowest optical vibration's kinetic energy is 88% Na and 12% O, and the highest one's 69% O and 30% Co.", "Where the gap without exact exchange is narrow or closed, as it is here, HSE06's electronic permittivity can be far off.", "The structure's symmetry forbids piezoelectricity.", "For comparison, the crystal was relaxed again and calculated wholly in PBEsol, with a U of 3.32 eV on Co. Its volume there is 0.4% larger. Its gap on the k-mesh is then 2.15 eV. That gives a mean electronic permittivity of 3.68 and a static one of 10.2, with the lowest vibration at 83 cm⁻¹. That relaxation, and any run in PBEsol with phonons or Berry phases, count in this record's times, but not in its values.", "The remaining notes are on the crystal's structure and ground state.", "Without a U, the gap in r²SCAN of a compound with moments on an open d shell can be several times too narrow."]}, "run_times": {"this_property": ["r²SCAN finite-difference Γ-point phonons with their ground state (18 atoms, 75 k-points, spin-polarised): 16 min on 16 vCPUs (Intel Xeon).", "r²SCAN single point with Berry-phase polarisation, 13 runs (18 atoms, 6×6×6 k-mesh, spin-polarised): 13 s to 6.1 min each on 16 vCPUs, summing to 14 min.", "HSE06 single point (18 atoms, 32 k-points, spin-polarised): 41 s on 16 vCPUs (Intel Xeon).", "HSE06 DFPT permittivity and Born charges with their ground state (18 atoms, 32 k-points, further k-points of its own for the field's response, spin-polarised): 3.8 min on 32 vCPUs (Intel Xeon).", "PBEsol+U single point, 5 runs (18 atoms, spin-polarised): from 7 s (32 k-points) to 18 s (147 k-points) on 4 vCPUs (AMD EPYC), summing to 52 s.", "PBEsol+U search for the lowest filling of the orbitals, 2 runs (18 atoms, 9 k-points, spin-polarised, light settings): 6 to 24 s each on 4 vCPUs (AMD EPYC).", "PBEsol+U relaxation (18 atoms, 32 k-points, spin-polarised, 5 steps): 17 s on 4 vCPUs (AMD EPYC).", "PBEsol+U single point with band energies, 2 runs (18 atoms, 147 k-points, spin-polarised): 8 s (bands at 13 k-points) and 12 s (bands at 40 k-points) on 16 vCPUs (AMD EPYC).", "PBEsol+U DFPT Γ-point phonons, permittivity and Born charges with their ground state (18 atoms, 75 k-points, 144-point k-mesh for the field's response in a reduced basis, spin-polarised): 12 min on 16 vCPUs (Intel Xeon).", "Together these used 13 vCPU-hours."]}}